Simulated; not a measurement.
{"conductor": "IrAl (CsCl type)", "space_group": "Pm-3m (221)", "shape": "a free-standing (100) film with both faces ending in Al", "atoms_in_the_bare_cut's_repeat": "Al7Ir6", "nominal_thickness_nm_at_r²SCAN's_lattice": 1.95, "series": ["The (100) films of IrAl (CsCl type) with both faces ending in Al", "Conductors' bare films of about 1.8 nm in thickness"], "about": "The ballistic conductance counts the channels that are open along the current, with the atoms at rest. It's the most that this perfect periodic structure could pass, with ideal contacts, and isn't a resistivity: a real line conducts far less once it's longer than a mean free path, and roughness can scatter its surface's states most.", "method": "Plane-wave PAW DFT in VASP, in r²SCAN, PBEsol and RPBE, at 450 eV, with the datasets Al and Ir, about 15 Å of vacuum and no dipole correction. The structure is r²SCAN's, and in PBEsol and RPBE it's scaled evenly to that method's own bulk volume, without being relaxed again. The self-consistent run, which gives the work function, has a Gaussian smearing of 0.06 eV, and k-points that span 60 Å or more. In its fixed potential we took the bands and their slopes at 1335 k-points in r²SCAN, on a mesh that is 4 times as fine near the Fermi level. Our own script then continued each level linearly across its cell of that mesh, found the chemical potential at 300 K, and averaged the number of open channels over the electrons' energies. The bulk's values are calculated likewise, along the same direction. The nominal thickness is that of a layer that holds the conductor's atoms at the bulk's mean volume for an atom. The excess energy is at 0 K, over as much of the bulk crystal as its atoms make, with the rest as Al metal. That is a lower bound, as the conductor may form a richer compound before it can stand beside that element. 1 fΩ m² is 10⁻¹⁵ Ω m², and one quantum is 77.5 µS.", "structure_found_by": "It's a flat cut through the crystal. It keeps r²SCAN's bulk lattice along its plane, in the shortest repeat. PBEsol relaxed all its atoms, both as cut and from a shaken start with no symmetry. The shaken one ended no lower, to within 6 meV, so r²SCAN then relaxed the other. Longer repeats and other packings weren't searched, so it needn't be the lowest form, and a real film might reconstruct or break up. r²SCAN's relaxation has 0.1 eV of smearing, and k-points that span 40 Å or more. With those it also tried a start with parallel moments and one with mixed signs. The cell is 0.145 eV lower with moments, so it was relaxed again with them, and the other methods start from those. Each method's final run also started from larger moments, whose state is taken, with no further relaxation, if it's over 3 meV lower. Another magnetic order may be lower still.", "tests": "Our sums gave free electrons' exact conductance within 1% in one, two and three dimensions, but they can miscount at a node or a small gap, usually upwards, unless the mesh there is very fine. Several metals' bulk conductances are within about 1% of those that a second code, our DFT code, gave by another method, and CoSi's and CuAl2's within 3%. A finer mesh moved most tested bulks' by at most about 1%. In seven films, of Cu, Ru, Mo, NiAl, MoP, CoSi and NbAs, a cutoff of 600 eV, 5 Å more vacuum, denser k-points or a finer mesh for the bands moved r²SCAN's conductance by at most 1.1%, its excess energy by 0.4% and its work function by 0.03 eV (0.7%). ", "lab_check": "The conductance hasn't been checked against measurements. The work functions missed our check, on 24 clean faces of ten elements, in films of 1.5 nm or more, against Derry, Kern and Worth's recommended values (as arXiv:1902.07811 quotes them). On average r²SCAN's were 0.28 eV (5.9%) off, PBEsol's 0.20 eV (4.2%) and RPBE's 0.41 eV (8.7%), mostly too low, where our mark was 5%. Their changes between faces were 38 to 43% off, against a mark of 35%, though about 89% had the right sign.", "doubts": ["Some of these results are doubtful; see the notes after them."], "results": {"r²SCAN": {"ballistic_conductance_along": {"[010]": {"in_quanta_of_2e2_over_h_per_nm_of_width": 8.54, "per_area_of_the_cross_section_per_fOhm_m2": 0.34, "the_bulk's_per_fOhm_m2": 0.322, "over_the_bulk's": 1.05, "quanta_with_the_chemical_potential_shifted_by_eV": {"-0.2": 7.93, "-0.1": 7.97, "+0.1": 9.92, "+0.2": 11.7}, "percent_in_the_up_spin": 68, "conductivity_over_the_bulk's_if_all_states_had_one_lifetime": 0.992}, "[011]": {"in_quanta_of_2e2_over_h_per_nm_of_width": 8.19, "per_area_of_the_cross_section_per_fOhm_m2": 0.326, "the_bulk's_per_fOhm_m2": 0.306, "over_the_bulk's": 1.06, "quanta_with_the_chemical_potential_shifted_by_eV": {"-0.2": 7.79, "-0.1": 7.76, "+0.1": 9.31, "+0.2": 10.8}, "percent_in_the_up_spin": 68, "conductivity_over_the_bulk's_if_all_states_had_one_lifetime": 0.992}}, "density_of_states_at_the_chemical_potential_per_eV_and_atom_of_the_conductor": 0.195, "the_bulk's_density_of_states": 0.181, "work_function_eV": 4.23, "excess_energy_eV_per_atom": 0.141, "excess_energy_per_nominal_surface_J_m2": 1.63, "moments_in_the_atoms'_spheres_muB": {"least": 0.0, "most": 0.2, "sum": 0.86}}, "PBEsol": {"lengths_scaled_by": 0.9989, "ballistic_conductance_along": {"[010]": {"in_quanta_of_2e2_over_h_per_nm_of_width": 10.9, "per_area_of_the_cross_section_per_fOhm_m2": 0.434, "the_bulk's_per_fOhm_m2": 0.343, "over_the_bulk's": 1.27, "quanta_with_the_chemical_potential_shifted_by_eV": {"-0.2": 9.39, "-0.1": 9.73, "+0.1": 12.4, "+0.2": 14.5}, "percent_in_the_up_spin": 57, "conductivity_over_the_bulk's_if_all_states_had_one_lifetime": 0.981}, "[011]": {"in_quanta_of_2e2_over_h_per_nm_of_width": 10.3, "per_area_of_the_cross_section_per_fOhm_m2": 0.411, "the_bulk's_per_fOhm_m2": 0.321, "over_the_bulk's": 1.28, "quanta_with_the_chemical_potential_shifted_by_eV": {"-0.2": 9.05, "-0.1": 9.39, "+0.1": 11.5, "+0.2": 13.5}, "percent_in_the_up_spin": 58, "conductivity_over_the_bulk's_if_all_states_had_one_lifetime": 0.981}}, "density_of_states_at_the_chemical_potential_per_eV_and_atom_of_the_conductor": 0.376, "the_bulk's_density_of_states": 0.194, "work_function_eV": 4.34, "excess_energy_eV_per_atom": 0.152, "excess_energy_per_nominal_surface_J_m2": 1.77, "moments_in_the_atoms'_spheres_muB": {"least": 0.0, "most": 0.11, "sum": 0.48}}, "RPBE": {"lengths_scaled_by": 1.0122, "ballistic_conductance_along": {"[010]": {"in_quanta_of_2e2_over_h_per_nm_of_width": 10.4, "per_area_of_the_cross_section_per_fOhm_m2": 0.409, "the_bulk's_per_fOhm_m2": 0.345, "over_the_bulk's": 1.19, "quanta_with_the_chemical_potential_shifted_by_eV": {"-0.2": 8.66, "-0.1": 9.07, "+0.1": 12.0, "+0.2": 14.0}, "percent_in_the_up_spin": 59, "conductivity_over_the_bulk's_if_all_states_had_one_lifetime": 0.96}, "[011]": {"in_quanta_of_2e2_over_h_per_nm_of_width": 9.9, "per_area_of_the_cross_section_per_fOhm_m2": 0.389, "the_bulk's_per_fOhm_m2": 0.321, "over_the_bulk's": 1.21, "quanta_with_the_chemical_potential_shifted_by_eV": {"-0.2": 8.41, "-0.1": 8.77, "+0.1": 11.1, "+0.2": 13.0}, "percent_in_the_up_spin": 60, "conductivity_over_the_bulk's_if_all_states_had_one_lifetime": 0.96}}, "density_of_states_at_the_chemical_potential_per_eV_and_atom_of_the_conductor": 0.343, "the_bulk's_density_of_states": 0.21, "work_function_eV": 4.13, "excess_energy_eV_per_atom": 0.132, "excess_energy_per_nominal_surface_J_m2": 1.49, "moments_in_the_atoms'_spheres_muB": {"least": 0.0, "most": 0.16, "sum": 0.66}}, "PBEsol+SOC": {"no_result": "It's magnetic in PBEsol, and we added spin–orbit coupling only where there are no moments."}}, "agreement_on_the_conductance_per_area": {"[010]": {"range_across_methods_as_percent_of_their_mean": 24, "it_is": "above the bulk's in every method"}, "[011]": {"range_across_methods_as_percent_of_their_mean": 23, "it_is": "above the bulk's in every method"}}, "inside_the_film": {"about": "In r²SCAN. The shares of the conductance along [010] weigh each state by its projections on the atoms' spheres, which favour d orbitals.", "layers": 13, "spacings_of_the_top_layers_in_the_bulk_and_here_A": [[1.497, 1.48], [1.497, 1.544], [1.497, 1.52]], "percent_of_the_conductance_by_layer_from_the_top": [["Al", 5.3], ["Ir", 16.5], ["Al", 0.7], ["Ir", 12.9], ["Al", 0.6], ["Ir", 13.6], ["Al", 0.7], ["Ir", 13.6], ["Al", 0.6], ["Ir", 12.9], ["Al", 0.7], ["Ir", 16.5], ["Al", 5.3]]}, "structure_in_r²SCAN": {"repeat_A": [[2.994, 0.0, 0.0], [0.0, 2.994, 0.0]], "currents'_directions": {"[010]": [1.0, 0.0, 0.0], "[011]": [0.707, 0.707, 0.0]}, "atoms_A": [["Al", 1.497, 1.497, 7.451], ["Ir", 2.994, 2.994, 8.93], ["Al", 1.497, 1.497, 10.475], ["Ir", 2.994, 2.994, 11.995], ["Al", 1.497, 1.497, 13.49], ["Ir", 2.994, 2.994, 15.001], ["Al", 1.497, 1.497, 16.5], ["Ir", 2.994, 2.994, 17.999], ["Al", 1.497, 1.497, 19.51], ["Ir", 2.994, 2.994, 21.005], ["Al", 1.497, 1.497, 22.525], ["Ir", 2.994, 2.994, 24.07], ["Al", 1.497, 1.497, 25.549]], "their_moments_muB": [0.11, 0.19, 0.0, 0.08, 0.0, 0.03, 0.0, 0.03, 0.0, 0.08, 0.0, 0.19, 0.11]}, "notes_on_the_results": {"doubts": ["The density hadn't fully settled in the relaxation's last step, so the structure and the moments that are listed with it are less sure.", "It has moments in r²SCAN, unlike the bulk in these runs. r²SCAN tends to overestimate a metal's moments, so they may be too large or spurious."]}, "run_times": ["r²SCAN relaxation of a bulk crystal, in VASP, 4 runs (1 to 2 atoms): 12 to 30 s each on 16 vCPUs (AMD EPYC, Intel Xeon).", "r²SCAN bands of a bulk crystal, in VASP (2 atoms): 259 s on 16 vCPUs (AMD EPYC).", "PBEsol relaxation of a bulk crystal, in VASP, 4 runs (1 to 2 atoms): 6 to 9 s each on 16 vCPUs (AMD EPYC, Intel Xeon).", "PBEsol bands of a bulk crystal, in VASP (2 atoms): 107 s on 16 vCPUs (AMD EPYC).", "RPBE relaxation of a bulk crystal, in VASP, 4 runs (1 to 2 atoms): 5 to 11 s each on 16 vCPUs (AMD EPYC, Intel Xeon).", "RPBE bands of a bulk crystal, in VASP (2 atoms): 81 s on 16 vCPUs (AMD EPYC).", "PBEsol bands with spin–orbit coupling of a bulk crystal, in VASP (2 atoms): 202 s on 16 vCPUs (Intel Xeon).", "PBEsol relaxation of a film, in VASP, 2 runs (13 atoms): 210 to 622 s each on 16 vCPUs (AMD EPYC, Intel Xeon).", "r²SCAN relaxation of a film, in VASP, 2 runs (13 atoms): 741 to 759 s each on 16 vCPUs (AMD EPYC, Intel Xeon).", "r²SCAN single point of a film, in VASP, 3 runs (13 atoms): 767 to 1,021 s each on 16 vCPUs (AMD EPYC, Intel Xeon).", "r²SCAN relaxation of a film, in VASP, which ended unfinished (13 atoms): 1,062 s on 16 vCPUs (Intel Xeon).", "r²SCAN bands of a film, in VASP (13 atoms): 15,521 s on 16 vCPUs (AMD EPYC).", "r²SCAN single point of a bulk crystal, in VASP, 2 runs (1 to 2 atoms): 20 to 90 s each on 16 vCPUs (AMD EPYC).", "PBEsol bands of a film, in VASP (13 atoms): 7,273 s on 16 vCPUs (AMD EPYC).", "PBEsol single point of a film, in VASP (13 atoms): 311 s on 16 vCPUs (Intel Xeon).", "PBEsol single point of a bulk crystal, in VASP, 2 runs (1 to 2 atoms): 5 to 29 s each on 16 vCPUs (AMD EPYC).", "RPBE bands of a film, in VASP (13 atoms): 4,968 s on 16 vCPUs (Intel Xeon).", "RPBE single point of a film, in VASP (13 atoms): 319 s on 16 vCPUs (Intel Xeon).", "RPBE single point of a bulk crystal, in VASP, 2 runs (1 to 2 atoms): 32 to 37 s each on 16 vCPUs (AMD EPYC)."]}